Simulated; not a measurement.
{"formula": "BaGaF5", "space_group": "P2_12_12_1", "property": "point defect", "of": {"defect": "Mg on Ga's site"}, "method": {"name": "HSE06 supercell at one k-point, with the atoms held where r²SCAN left them after a search in PBEsol, and corrected for its size", "program": "VASP 6.6.1, with our DFT code for the band gap and the permittivities, and pydefect 0.10.1 for the correction", "known_error": "Only two deep acceptors' levels were checked, which were 0.06 and 0.13 eV deeper than measured; it binds localised holes less deeply than our study in r²SCAN, by up to 2 eV in the widest gaps."}, "notes": ["Charges from +1 to −1 were calculated, in a supercell of 112 atoms whose images lie 11.4 Å apart. There, at one mean-value k-point, away from Γ, VASP relaxed eleven defect structures with PBEsol, and then, with r²SCAN, the best at each charge that the defect held. A relaxation stops, often at its first step in the second functional, once it is predicted to gain under 4 meV more in the first or 8 meV in the second, and that gain is counted. One that runs out of steps may have up to 50 meV left. The size correction (after Kumagai and Oba) uses a static permittivity of 8.8 to 9.1 by axis.", "Each charge's spin was chosen at a k-point that splits degenerate levels, and in PBEsol unless another came close there, so a higher one may be the true one. Only the nearest neighbours are listed, so longer bonds may be left out.", "The remaining notes are on the crystal's structure and ground state.", "The gap of a halide in r²SCAN is typically 25 to 35% too narrow, by our tests."], "caution": "Some of these results are doubtful; see the notes after them.", "structure": {"cell": {"a": 4.93, "b": 5.679, "c": 13.933}, "sites": [["Ba", "4a", 0.2243, 0.1561, 0.1586], ["Ga", "4a", 0.1802, 0.1428, 0.4152], ["F", "4a", 0.0158, 0.8619, 0.002], ["F", "4a", 0.0356, 0.8945, 0.4846], ["F", "4a", 0.1189, 0.648, 0.1701], ["F", "4a", 0.1612, 0.0731, 0.8295], ["F", "4a", 0.1905, 0.6018, 0.8447]], "relaxed_in": "r²SCAN", "starting_structure": "a measured one from the Crystallography Open Database"}, "values": {"host_band_gap_eV": 8.54, "stable_charges": [1, 0, -1], "further_charges_may_be_stable": true, "transition_levels": [{"charges": "+1/0", "above_valence_band_eV": 1.1, "below_conduction_band_eV": 7.44}, {"charges": "0/-1", "above_valence_band_eV": 1.71, "below_conduction_band_eV": 6.83}]}, "ground_state": {"method": "r²SCAN", "program": "our DFT code", "energy_above_hull_meV_per_atom": 0, "magnetic_order": "none"}, "notes_on_the_results": {"notes": ["VASP then ran HSE06 on three of the defect's structures and on the perfect cell, with the atoms held. Those are the states that were stable in r²SCAN or might become so, and the hybrid hasn't tested any other charge. The valence-band top is the perfect cell's highest level, moved by r²SCAN's step from its k-point to the true top, and the gap of 8.5 eV is HSE06's by our DFT code.", "As the Fermi level rises through the gap, the defect's charge goes from +1 to 0, then −1. (+1/0) lies 1.10 eV above the valence-band top and 7.44 eV below the conduction-band bottom. (0/−1) lies 1.71 eV above the valence-band top and 6.83 eV below the conduction-band bottom.", "Counting from the valence-band top, the study from r²SCAN's energies, in the same gap, has (0/−1) at 3.10 eV. That study's energy at a charge of 0 isn't plain r²SCAN's, whose self-interaction tends to spread a carrier. The trapped hole's energy is taken from its orbital, as calculated in the same structure without that carrier.", "At a charge of −1, it has 6 F at 1.93 to 2.01 Å, where Ga had 6 F at 1.85 to 1.95 Å. At a charge of 0, with one unpaired electron and 98% of the atoms' spin on two F, it has 6 F at 1.88 to 2.00 Å, where Ga had 6 F at 1.85 to 1.95 Å. At a charge of +1, with two unpaired electrons and 97% of the atoms' spin on four F, it has 6 F at 1.88 to 2.12 Å, where Ga had 6 F at 1.85 to 1.95 Å, and lies 0.3 Å off the site.", "With self-interaction taken out, the study in r²SCAN traps a hole 3.10 eV from the valence-band top, at a charge of 0. Methods can differ by half an eV or more on such a carrier, even on one structure.", "No starting structure put a second hole into the first one's distortion, so a state with two may lie lower than any here, which would deepen its level or add one.", "In the study in r²SCAN, the last hole at a charge of +1 is bound hardly more deeply, if at all, than one that traps itself in the perfect crystal, which gains 1.90 eV with its self-interaction avoided. So it may belong or pass to the host, and that charge may not be stable. HSE06 often makes so wide a gap too narrow, by a few tenths of an eV or, in the widest, by over 2 eV, so levels may lie further from one edge or both than is given, and one just inside the true gap may be missed.", "The remaining notes are on the crystal's structure and ground state.", "Learned potentials relaxed some other structures of this formula and put them higher, and DFT didn't calculate them, so one may still be lower."]}, "run_times": {"this_property": ["Our DFT code, r²SCAN single point (28 atoms, 24 k-points): 24 s on 4 vCPUs (AMD EPYC).", "Our DFT code, HSE06 single point with band energies (28 atoms, 18 k-points, bands at 1 k-point): 2.1 min on 16 vCPUs (AMD EPYC).", "Our DFT code, r²SCAN single point with band energies (28 atoms, 64 k-points, bands at 4 k-points): 36 s on 4 vCPUs (AMD EPYC).", "Our DFT code, r²SCAN DFPT Γ-point phonons, permittivity and Born charges with their ground state (28 atoms, 24 k-points, further k-points of its own for the field's response): 1.9 min on 16 vCPUs (AMD EPYC).", "pydefect, finite-size charge corrections, 19 runs: 2 to 3 s each on 4 vCPUs, summing to 47 s.", "Its runs, timed or not, include those on the perfect crystal, and the semilocal search for the defect's structures."]}}